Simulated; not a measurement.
{"formula": "SrCuScTe3", "space_group": "P2_1/m", "property": "orbital make-up of the electronic states", "method": {"name": "r²SCAN+rVV10, with Löwdin's projections of the states", "program": "our DFT code", "known_error": "In our tests on 61 crystals, our DFT code and VASP agreed within 0.05 eV on a centre and 1 point on a share nine times in ten, but another choice of orbitals often changes a share by 10 to 60% of itself, and typically moves a centre by 0.1 eV, or by 0.3 for an early metal's d and 0.7 for a metal's p."}, "notes": ["Our DFT code projects the states on free atoms' orbitals, made orthogonal by Löwdin's method, and our own script averages over energy, so counts and shares are approximate.", "A shell's centre is the mean energy of the middle 80% of its filled states, over all its element's atoms, and its marks are the means around their 10% and 90% points. Its count includes its share of the bonds, so a formally empty shell has one too.", "Energies are from the valence-band top, and states are counted down to −12 eV, or −17 for Sc 3d, Te 5s and Te 5p. A shell may have gaps between its marks, so its centre is a mean and needn't be a level. Weight in a distant band can pull a mark far out, and the centre too.", "The shares of the highest filled and the lowest empty state are means over any states that are degenerate with them. Those within 0.3 eV can differ, since a flatter band nearby can outweigh that state.", "The rest of the states lies in shells that aren't named, such as most elements' outer s, or in no orbital, as between the atoms. Most metals' empty p shells aren't projected on, so their neighbours' counts and shares take in part of that weight.", "The empty d shell of Sr is projected on for the shares, and not for the counts.", "The d shells of Sr and Sc are wide enough to take in part of the neighbours' states, so their weight in the filled states can be too high.", "These states are calculated without spin–orbit coupling, which would split Te 5p.", "The remaining notes are on the crystal's structure and ground state.", "r²SCAN+rVV10 puts Cu's and Ag's filled d levels too high, so such a compound's gap is typically 0.6 to 1.1 eV too narrow, and can close."], "structure": {"cell": {"a": 8.758, "b": 4.228, "c": 9.544, "beta": 104.71}, "sites": [["Sr", "2e", 0.1927, 0.25, 0.2511], ["Cu", "2e", 0.0728, 0.25, 0.5781], ["Sc", "2e", 0.6751, 0.25, 0.1606], ["Te", "2e", 0.1039, 0.25, 0.8647], ["Te", "2e", 0.5575, 0.25, 0.8408], ["Te", "2e", 0.7626, 0.25, 0.472]], "relaxed_in": "r²SCAN+rVV10", "starting_structure": "a calculated one from the Alexandria database"}, "values": {"filled_shells": {"Cu 3d": {"electrons_per_atom": 9.8, "centre_eV": -2.48, "lower_mark_eV": -3.7, "upper_mark_eV": -1.3}, "Sc 3d": {"electrons_per_atom": 1.7, "centre_eV": -2.76, "lower_mark_eV": null, "upper_mark_eV": -1.3}, "Te 5s": {"electrons_per_atom": 1.8, "centre_eV": -11.33, "lower_mark_eV": -11.9, "upper_mark_eV": -9.7}, "Te 5p": {"electrons_per_atom": 4.9, "centre_eV": -2.91, "lower_mark_eV": -4.6, "upper_mark_eV": -1.1}}, "shares_within_0.3_eV_of_the_valence_band_top_percent": {"Te 5p": 59, "Cu 3d": 28, "Sc 3d": 6, "Sr 4d": 4, "the rest": 2}, "shares_within_0.3_eV_of_the_conduction_band_bottom_percent": {"Sc 3d": 69, "Sr 4d": 18, "Te 5p": 6, "Cu 3d": 1, "the rest": 6}, "shares_of_the_highest_filled_state_percent": {"Te 5p": 66, "Cu 3d": 26, "Sc 3d": 4, "Sr 4d": 3, "the rest": 1}, "shares_of_the_lowest_empty_state_percent": {"Sc 3d": 65, "Sr 4d": 20, "Te 5p": 6, "Cu 3d": 2, "the rest": 7}}, "ground_state": {"method": "r²SCAN+rVV10", "program": "our DFT code", "energy_above_hull_meV_per_atom": 0, "magnetic_order": "none"}, "notes_on_the_results": {"notes": ["Part of Sc 3d lies far down, among the s bands, which pull its lower mark down to −7.4 eV, so that isn't given as a value."]}, "run_times": {"this_property": ["Our DFT code, r²SCAN+rVV10 single point with density of states, 2 runs (12 atoms, 112 k-points, 546-point k-mesh for the density of states): 49 to 55 s each on 16 vCPUs (AMD EPYC).", "Of these, the runs added for the analysis of the shells (methods run: r²SCAN+rVV10) used 15 vCPU-minutes.", "Of these, the runs added for the analysis of the band edges (methods run: r²SCAN+rVV10) used 13 vCPU-minutes.", "A calculation may also rest on runs that weren't added for it."]}}